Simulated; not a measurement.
{"formula": "BaScIn", "space_group": "P4/nmm", "property": "relaxed structure and formation energy", "method": {"name": "r²SCAN", "program": "dft", "known_error": "On alloys and other crystals with few anions or none in our tests, it missed measured formation enthalpies by 0.05 eV per atom and volumes by 1.5% on average. Its competing phases and elements may have used any of our builds. Put on one zero, their energies agreed within 0.13 meV per atom in nine of ten, but about one magnetic run in fifty ended in another state."}, "notes": ["A learned potential took the relaxation's first steps, and DFT finished it. No distortion of lower symmetry was looked for, except any that an order of spins or orbitals brings, so the crystal may be unstable against one.", "The hull is built from a list of measured and predicted phases of these elements, in the same method. Most of those were relaxed by a learned potential and then loosely by DFT, which in a few left the potential's cell as it was.", "In our tests the cohesive energies of 22 transition metals missed by 0.4 eV per atom on average, and a compound carries its elements' errors in proportion.", "Our list of phases has no other structure of this formula, so none was compared."], "caution": "Some of these results are doubtful; see the notes after them.", "structure": {"origin_choice": 2, "cell": {"a": 5.139, "c": 7.97}, "sites": [["Ba", "2c", 0.25, 0.25, 0.3518], ["Sc", "2a", 0.75, 0.25, 0], ["In", "2c", 0.25, 0.25, 0.8075]], "relaxed_in": "r²SCAN", "before_relaxation": {"source": "a calculated one from the Alexandria database", "space_group": "P4/nmm", "origin_choice": 2, "cell": {"a": 5.123, "c": 8.046}, "sites": [["Ba", "2c", 0.25, 0.25, 0.3508], ["Sc", "2a", 0.75, 0.25, 0], ["In", "2c", 0.25, 0.25, 0.804]]}}, "values": {"formation_energy_eV_per_atom": -0.444, "energy_above_hull_meV_per_atom": 14, "cohesive_energy_eV_per_atom": 3.26, "band_gap_eV": 0.0, "states_at_fermi_level_per_eV_per_atom": 0.05, "unenhanced_sommerfeld_coefficient_mJ_per_K2_per_mol_of_atoms": 0.11, "density_g_per_cm3": 4.69, "volume_Å3_per_atom": 35.07, "magnetic_order": "none", "dimensions_of_bonding": 3, "is_polar": false, "nearest_neighbours_Å": {"Sc–In": 2.99, "Ba–In": 3.63}, "neighbours": {"Ba": "5 In (1 at 3.63 and 4 at 3.85 Å), 4 Sc at 3.80 Å and 4 Ba at 4.33 Å", "Sc": "4 In at 2.99 Å, 4 Sc at 3.63 Å and 4 Ba at 3.80 Å [distorted cuboctahedron]", "In": "4 Sc at 2.99 Å and 5 Ba (1 at 3.63 and 4 at 3.85 Å)"}, "lowest_mixture_of_other_formulas": [{"formula": "Sc2In", "space_group": "P6_3/mmc", "share_of_atoms": 0.5, "formation_energy_eV_per_atom": -0.477, "structure_is_from": "the Materials Project"}, {"formula": "Ba28In11", "space_group": "Imm2", "share_of_atoms": 0.382, "formation_energy_eV_per_atom": -0.395, "structure_is_by_analogy": true}, {"formula": "BaIn", "space_group": "Cmcm", "share_of_atoms": 0.118, "formation_energy_eV_per_atom": -0.579, "structure_is_from": "the Materials Project"}], "energy_above_that_mixture_meV_per_atom": 14}, "notes_on_the_results": {"notes": ["The states at the Fermi level are averaged over about 0.1 eV. Its bands overlap so little that this average may be what gives it most of them, so they and the Sommerfeld coefficient are only rough.", "The formation energy is relative to bcc Ba, hcp Sc (ferromagnetic in r²SCAN, unlike the real metal; the moments lower that metal by about 40 meV per Sc atom) and tetragonal In.", "No lower state came from starting with parallel spins.", "It has no gap, as the valence and conduction bands overlap, by at least 0.03 eV.", "Its bands, in r²SCAN, touch or overlap only slightly, and that functional can close a real gap."]}, "run_times": {"relaxation_and_ground_state": ["The learned potential PET-MAD, first guess at the structure, which DFT may not use (6 atoms): 14 s on 4 vCPUs (AMD EPYC).", "r²SCAN single point, 4 runs (6 atoms): from 7 s (150 k-points, light settings) to 12 s (150 k-points, spin-polarised, light settings) on 4 vCPUs (AMD EPYC), summing to 41 s.", "r²SCAN relaxation, 2 runs (6 atoms, 192 k-points): 9 s (5 steps) and 15 s (3 steps) on 4 vCPUs (AMD EPYC).", "r²SCAN relaxation (6 atoms, 392 k-points, 3 steps): 9 s on 16 vCPUs (AMD EPYC).", "r²SCAN single point with band energies, 3 runs (6 atoms, 216 k-points): from 8 s (bands at 6 k-points) to 18 s (bands at 123 k-points) on 4 vCPUs (AMD EPYC), summing to 36 s.", "r²SCAN single point with band energies (6 atoms, 216 k-points, bands at 335 k-points): 9 s on 16 vCPUs (AMD EPYC).", "Together these used 12 vCPU-minutes."]}}